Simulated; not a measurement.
{"formula": "LaInSnGe", "space_group": "Pmmm", "property": "Mössbauer parameters", "of": {"nucleus": "119Sn"}, "method": {"name": "r²SCAN", "program": "dft", "known_error": "In our tests its isomer shifts missed 27 measured ones by 0.12 mm/s on average, and its splittings were typically a quarter off, and too large for tin(II)."}, "notes": ["The parameters are for atoms at rest. Velocities are for the γ ray of 23.87 keV. The splitting has the sign of eQVzz, for the excited level's tabulated quadrupole moment Q of −132 mb (Stone, IAEA, INDC(NDS)-0833, 2021).", "The isomer shift is against CaSnO₃ or SnO₂, from the density at the nucleus by a straight line that is fitted to the measured shifts of 27 sites. How well it ranks similar crystals hasn't been tested.", "Spin–orbit coupling is left out, which can move the gradients at and beside In and Sn. In our tests it moved some heavy elements' by next to nothing, and Bi's in Bi₂Se₃ by over half."], "structure": {"cell": {"a": 4.496, "b": 4.612, "c": 4.914}, "sites": [["La", "1a", 0, 0, 0], ["In", "1g", 0, 0.5, 0.5], ["Sn", "1d", 0.5, 0, 0.5], ["Ge", "1f", 0.5, 0.5, 0]], "relaxed_in": "r²SCAN", "starting_structure": "a calculated one from the Alexandria database"}, "values": {"sites": {"Sn": {"isomer_shift_mm_per_s": 2.39, "quadrupole_splitting_mm_per_s": -1.47, "Vzz_1e21_V_per_m2": 17.2, "asymmetry": 0.43, "Vzz_axis": "along b"}}}, "ground_state": {"method": "r²SCAN", "program": "dft", "energy_above_hull_meV_per_atom": 66, "magnetic_order": "none"}, "notes_on_the_results": {"notes": ["By Löwdin's projections, Sn's valence shell holds 1.42 s and 2.47 p electrons, of which the p orbital along the axis of Vzz holds 0.71 electrons, and the two across it 0.88 each on average. These counts move charge from anions to cations, so they compare only between sites with like neighbours, and to about 0.03 electron. In our tests an imbalance of under 0.2 electron followed the gradient poorly. In a few test crystals an s electron was worth about +3.6 mm/s of shift, and a p electron −0.4."]}, "run_times": {"this_property": ["r²SCAN single point with electric field gradients, 2 runs (4 atoms): 16 s (3,744 k-points) and 28 s (9,792 k-points) on 16 vCPUs (AMD EPYC).", "r²SCAN single point (4 atoms, 2,000 k-points): 32 s on 4 vCPUs (AMD EPYC).", "Together these used 14 vCPU-minutes."]}}